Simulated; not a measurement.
{"formula": "TaCoRu2", "space_group": "P4/mmm", "property": "band gap", "method": {"name": "HSE06, without phonons or spin–orbit coupling", "program": "dft", "known_error": "In our tests HSE06 closed several narrow gaps, of up to 0.3 eV, and an optical one of 0.75 eV. A zero can also be false where the real crystal has a lower symmetry."}, "notes": ["The remaining notes are on the crystal's structure and ground state.", "r²SCAN puts the magnetic metals Cr, Fe and Co too low in energy beside many of their compounds, so one that has been made can seem unstable, most of all where that element is among its competing phases.", "r²SCAN can give a metal moments that are too large, or that the real one lacks, and can choose the wrong order."], "caution": "The crystal's structure or ground state is in some doubt; see the notes after the results.", "values": {"band_gap_eV": 0.0}, "structure": {"cell": {"a": 3.845, "c": 3.732}, "sites": [["Ta", "1a", 0, 0, 0], ["Co", "1c", 0.5, 0.5, 0], ["Ru", "2e", 0, 0.5, 0.5]], "relaxed_in": "r²SCAN", "starting_structure": "a calculated one from the Alexandria database"}, "ground_state": {"method": "r²SCAN", "program": "dft", "energy_above_hull_meV_per_atom": 98, "band_gap_eV": 0.0, "band_gap_with_spin_orbit_eV": 0.0, "magnetic_order": "antiferromagnetic"}, "notes_on_the_results": {"notes": ["The remaining notes are on the crystal's structure and ground state.", "In its magnetic order, a distortion strains the crystal by up to 0.5%, which is averaged out in the structure that is given."]}, "run_times": {"this_property": ["HSE06 single point with band energies (8 atoms, 128 k-points, bands at 8 k-points, spin-polarised): 57 s on 16 vCPUs (AMD EPYC).", "HSE06 single point (8 atoms, 128 k-points, spin-polarised): 30 s on 16 vCPUs (AMD EPYC).", "Together these used 23 vCPU-minutes."]}}